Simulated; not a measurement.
{"formula": "PbSn2Se2S", "space_group": "Fmm2", "property": "band gap", "method": {"name": "HSE06, without phonons or spin–orbit coupling, but for the values that name the coupling", "program": "dft", "known_error": "In our tests on 27 semiconductors to which it gave under 1 eV, HSE06 missed the measured gap by 0.2 eV on average."}, "notes": ["HSE06's band edges were sought on its k-mesh, at points where the ground state's bands lie at or near their edges, and where its own levels pointed to a narrower gap. So a place that symmetry doesn't fix is usually taken from those bands, and is only rough.", "The change that spin–orbit coupling makes to the gap is from HSE06 made self-consistent with it.", "In our tests on 16 gaps under 4 eV, HSE06 with the coupling was 0.2 eV narrower than measured on average, and it can be 1 eV narrower in an ionic crystal.", "Coordinates of k are in the reciprocal axes of the conventional cell."], "caution": "Some of these results are doubtful; see the notes after them.", "values": {"band_gap_eV": 0.27, "gap_type": "indirect, but nearly direct", "valence_top_at": "near k = (0.52, 0.46, 0.48)", "conduction_bottom_at": "near k = (0.54, 0.5, 0.45)", "least_direct_gap_eV": 0.29, "least_direct_gap_at": "near k = (0.51, 0.45, 0.46)", "band_gap_with_spin_orbit_eV": 0.0}, "structure": {"cell": {"a": 5.97, "b": 17.906, "c": 5.991}, "sites": [["Pb", "4a", 0, 0, 0], ["Sn", "8c", 0, 0.1631, 0.495], ["Se", "8c", 0, 0.1694, 0.9715], ["S", "4a", 0, 0, 0.4864]], "relaxed_in": "r²SCAN+rVV10", "starting_structure": "a calculated one from the Alexandria database"}, "ground_state": {"method": "r²SCAN+rVV10", "program": "dft", "energy_above_hull_meV_per_atom": 47, "band_gap_eV": 0.19, "band_gap_with_spin_orbit_eV": 0.0, "magnetic_order": "none"}, "notes_on_the_results": {"notes": ["At their nearest, the two edges' k-points lie 0.04 Å⁻¹ apart.", "With the coupling, any gap is under 0.05 eV."]}, "run_times": {"this_property": ["HSE06 single point with band energies, 10 runs (6 atoms): from 25 s (72 k-points, bands at 14 k-points) to 48 s (135 k-points, bands at 17 k-points) on 16 vCPUs (Intel Xeon), summing to 5.9 min.", "HSE06+SOC single point with band energies, 3 runs (6 atoms, 72 k-points): from 5.2 min (bands at 4 k-points) to 5.5 min (bands at 14 k-points) on 16 vCPUs (Intel Xeon), summing to 16 min.", "Together these used 5.8 vCPU-hours."]}}